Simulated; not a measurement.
{"formula": "VAlGe", "space_group": "P3_212", "property": "relaxed structure and formation energy", "method": {"name": "r²SCAN", "program": "dft", "known_error": "On magnetic metals in our tests, it missed measured formation enthalpies by 0.08 eV per atom and volumes by 2% on average. Its competing phases and elements may have used any of our builds. Put on one zero, their energies agreed within 0.13 meV per atom in nine of ten, but about one magnetic run in fifty ended in another state."}, "notes": ["A learned potential took the relaxation's first steps, and DFT finished it. No distortion of lower symmetry was looked for, except any that an order of spins or orbitals brings, so the crystal may be unstable against one.", "The hull is built from a list of measured and predicted phases of these elements, in the same method. Most of those were relaxed by a learned potential and then loosely by DFT, which in a few left the potential's cell as it was.", "In our tests the cohesive energies of 22 transition metals missed by 0.4 eV per atom on average, and a compound carries its elements' errors in proportion.", "The states at the Fermi level are averaged over about 0.1 eV.", "The formation energy is relative to bcc V, fcc Al and diamond Ge.", "r²SCAN can give a metal moments that are too large, or that the real one lacks, and can choose the wrong order."], "caution": "Some of these results are doubtful; see the notes after them.", "values": {"formation_energy_eV_per_atom": -0.231, "energy_above_hull_meV_per_atom": 68, "cohesive_energy_eV_per_atom": 4.28, "band_gap_eV": 0.0, "states_at_fermi_level_per_eV_per_atom": 0.41, "unenhanced_sommerfeld_coefficient_mJ_per_K2_per_mol_of_atoms": 0.98, "density_g_per_cm3": 5.72, "volume_Å3_per_atom": 14.56, "magnetic_order": "antiferromagnetic", "kind_of_order_is_decided_in_this_method": true, "net_moment_μB_per_formula_unit": 0.0, "dimensions_of_bonding": 3, "is_polar": false, "nearest_neighbours_Å": {"V–Ge": 2.59, "Al–Ge": 2.61}, "neighbours": {"V": "5 Ge (2 at 2.59, 1 at 2.69 and 2 at 2.79 Å), 5 Al (2 at 2.62, 2 at 2.74 and 1 at 2.80 Å) and 2 V at 3.14 Å", "Al": "5 Ge (2 at 2.61, 2 at 2.75 and 1 at 2.78 Å) and 5 V (2 at 2.62, 2 at 2.74 and 1 at 2.80 Å)", "Ge": "5 V (2 at 2.59, 1 at 2.69 and 2 at 2.79 Å) and 5 Al (2 at 2.61, 2 at 2.75 and 1 at 2.78 Å)"}, "shortest_distances_of_other_pairs_Å": {"Al–Al": 3.19, "Ge–Ge": 3.22}, "lowest_mixture_of_other_formulas": [{"formula": "VAl3", "space_group": "I4/mmm", "share_of_atoms": 0.444, "formation_energy_eV_per_atom": -0.336, "structure_is_from": "the Materials Project"}, {"formula": "V5Ge3", "space_group": "I4/mcm", "share_of_atoms": 0.356, "formation_energy_eV_per_atom": -0.422, "structure_is_from": "the Materials Project"}, {"formula": "Ge", "share_of_atoms": 0.2}], "energy_above_that_mixture_meV_per_atom": 68}, "structure": {"cell": {"a": 4.778, "c": 6.628}, "sites": [["V", "3a", 0.1553, 0.8447, "2/3"], ["Al", "3a", 0.4939, 0.5061, "2/3"], ["Ge", "3a", 0.8301, 0.1699, "2/3"]], "relaxed_in": "r²SCAN", "before_relaxation": {"source": "a calculated one, made by putting other elements into a structure from the Materials Project or the Crystallography Open Database and relaxing it with the learned potential PET-OMat", "space_group": "P3_212", "cell": {"a": 4.83, "c": 6.569}, "sites": [["V", "3a", 0.1565, 0.8435, "2/3"], ["Al", "3a", 0.4929, 0.5071, "2/3"], ["Ge", "3a", 0.8334, 0.1666, "2/3"]]}}, "notes_on_the_results": {"notes": ["Another structure of this formula, one built by analogy with a form of MnAlGe, in space group P4/nmm, lies 46 meV per atom below the crystal. That structure has a formation energy of −0.277 eV per atom and 15.3 Å³ per atom, and is listed with 6 atoms in its primitive cell. On its own mesh of k-points, that structure's gap is zero in r²SCAN.", "In its magnetic order, a distortion shifts atoms by up to 0.01 Å, which is averaged out in the structure that is given."]}, "run_times": {"relaxation_and_ground_state": ["The learned potential PET-OMat, first guess at the structure, which DFT may not use (9 atoms): 8 s on 4 vCPUs (Intel Xeon).", "r²SCAN single point, 13 runs: from 4 s (9 atoms, 294 k-points, light settings) to 66 s (18 atoms, 192 k-points, spin-polarised, light settings) on 4 vCPUs, summing to 4.6 min.", "r²SCAN single point, 3 runs (spin-polarised): from 12 s (9 atoms, 648 k-points) to 32 s (18 atoms, 324 k-points) on 16 vCPUs, summing to 65 s.", "r²SCAN relaxation (9 atoms, 294 k-points, spin-polarised, 7 steps): 55 s on 4 vCPUs (Intel Xeon 6975P-C).", "r²SCAN relaxation, 2 runs (spin-polarised): 15 s (9 atoms, 384 k-points, 5 steps) and 31 s (18 atoms, 144 k-points, 6 steps) on 16 vCPUs.", "r²SCAN single point, 2 runs (18 atoms, spin-polarised, light settings): 3.7 min (162 k-points) and 9.0 min (192 k-points) on 4 vCPUs.", "r²SCAN single point with band energies (18 atoms, 324 k-points, bands at 222 k-points, spin-polarised): 87 s on 16 vCPUs (Intel Xeon).", "Together these used 2.1 vCPU-hours."]}}